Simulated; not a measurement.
{"formula": "Be3Mn4Si3O12Se", "space_group": "P-43n", "property": "piezoelectric response", "method": {"name": "r²SCAN+U (U = 1.7 eV on Mn), from the Berry phases and stresses of strained cells, the Born charges and the vibrations at Γ, at 0 K, with those charges from Berry phases, and with the electronic permittivity in HSE06, in its magnetic order and averaged over that order's domains", "program": "dft", "known_error": "In our tests of r²SCAN on three crystals like wurtzite, d₃₃ was 2 to 20% from the measured one, and a soft crystal's coefficients, or those whose electrons' and atoms' parts largely cancel, can be much further off; none of those tests was on a magnet."}, "notes": ["Perturbation theory here doesn't take r²SCAN with spin, so the electronic permittivity, on which k² and g rest in part, is HSE06's. In our tests HSE06's electronic permittivity was 5% below the measured one in MnO, and 7 to 25% below PBEsol+U's in four oxides.", "The coefficients are the independent ones of one structural domain, in Voigt's notation, with x along a and y in the plane of a and b. e is for a held strain, and d for a free crystal. Both change sign in the inverted crystal.", "The remaining notes are on the crystal's structure and ground state.", "In our tests on oxides, the gap in r²SCAN with a U missed measured ones by 0.5 eV on average, and was about as often too wide as too narrow.", "r²SCAN+U can choose the wrong magnetic order, or give one to a crystal that really has none."], "values": {"largest_longitudinal_e_C_per_m2": 0.22, "largest_longitudinal_d_pC_per_N": 2.0, "largest_shear_d_pC_per_N": 3.5, "size_of_hydrostatic_d_pC_per_N": 0.0, "largest_longitudinal_g_mV_m_per_N": 33.7, "largest_thickness_coupling_k2_percent": 0.4, "largest_shear_thickness_coupling_k2_percent": 1.1, "largest_clamped_film_e31f_C_per_m2": 0.21, "largest_harvesting_figure_GPa": 0.76, "e_C_per_m2": {"e14": 0.19}, "d_pC_per_N": {"d14": 3.5}, "elastic_constants_GPa": {"C11": 170, "C12": 96.6, "C44": 54.3}}, "structure": {"cell": {"a": 8.351}, "sites": [["Be", "6c", 0.25, 0.5, 0], ["Mn", "8e", 0.1774, 0.1774, 0.1774], ["Si", "6d", 0.25, 0, 0.5], ["O", "24i", 0.0793, 0.3578, 0.6425], ["Se", "2a", 0, 0, 0]], "relaxed_in": "r²SCAN+U (U = 1.7 eV on Mn)", "starting_structure": "a calculated one from the Materials Project"}, "ground_state": {"method": "r²SCAN+U", "program": "dft", "energy_above_hull_meV_per_atom": 0, "magnetic_order": "antiferromagnetic"}, "notes_on_the_results": {"notes": ["The longitudinal e is largest in size along [111], at +0.22 C/m². Of that, −0.14 comes from the electrons with the atoms held, and +0.36 from the atoms' shifts, to which the vibration at 912 cm⁻¹ (65% O and 35% Si, by kinetic energy) gives +0.26.", "A plate's most nearly longitudinal thickness vibration has a coupling k² of up to 0.4%, with the plate's normal along [111]. Along it, the static permittivity with the cell held is 6.8, and the stiffness against stretching is 193 GPa. A shear thickness vibration's k² is up to 1.1%, with the normal along [110]. Its motion is along (x, y, z) = (0.00, 0.00, 1.00), with an e of 0.19 C/m² in size and a stiffness at zero field of 54.3 GPa. The static permittivity along that normal is 6.8.", "In a film that its substrate holds in the plane, the transverse coefficient e₃₁,f, which is the charge on its faces for a stretch in the plane, is up to 0.21 C/m² in size, with the film's normal along (x, y, z) = (0.53, 0.53, 0.67). With that normal, e₃₁,f is −0.21 C/m² for a stretch along (x, y, z) = (0.71, −0.71, 0.00), against −0.18 for one across that. Of the −0.21, +0.13 comes from the electrons with the atoms held, and −0.34 from the atoms' shifts, to which the vibration at 912 cm⁻¹ (65% O and 35% Si, by kinetic energy) gives −0.25. The harvesting figure e₃₁,f²/ε is up to 0.76 GPa, with the normal along (x, y, z) = (0.53, 0.53, 0.67), where the film's relative permittivity is 6.8.", "In size, the largest longitudinal d is 2.0 pC/N, along [111]. The largest voltage coefficient g of a plate with electrodes on its faces, which is d over the free crystal's permittivity, both along its normal, is 33.7 mV m/N, along [111]. The largest shear coefficient of any cut is 3.5 pC/N in size, with the field along [001], and the shear in the plane normal to the field. The crystal isn't polar, so an equal pressure on all sides gives no polarisation.", "For comparison, the crystal was relaxed again and calculated wholly in PBEsol, with a U of 3.9 eV on Mn. Its volume there is 0.1% larger. Its gap on the k-mesh is then 3.38 eV. That gives a largest longitudinal e of 0.21 C/m² and d of 2.1 pC/N. That relaxation, and any run in PBEsol with phonons or Berry phases, count in this record's times, but not in its values."]}, "run_times": {"this_property": ["r²SCAN+U finite-difference Γ-point phonons with their ground state (46 atoms, 3×3×3 k-mesh, spin-polarised): 16 min on 16 vCPUs (AMD EPYC).", "r²SCAN+U single point with Berry-phase polarisation, 42 runs (46 atoms, 3×3×3 k-mesh, spin-polarised): 18 to 77 s each on 16 vCPUs, summing to 23 min.", "HSE06 single point (46 atoms, 4 k-points, spin-polarised): 31 s on 16 vCPUs (AMD EPYC).", "HSE06 DFPT permittivity and Born charges with their ground state (46 atoms, 4 k-points, further k-points of its own for the field's response, spin-polarised): 14 min on 32 vCPUs (Intel Xeon).", "PBEsol+U single point, 2 runs (46 atoms, spin-polarised): 19 s (3×3×3 k-mesh) and 44 s (5×5×5 k-mesh) on 16 vCPUs (AMD EPYC).", "PBEsol+U relaxation (46 atoms, 3×3×3 k-mesh, spin-polarised, 5 steps): 33 s on 16 vCPUs (AMD EPYC).", "PBEsol+U single point with band energies, 2 runs (46 atoms, 5×5×5 k-mesh, spin-polarised): 78 s (bands at 31 k-points) and 99 s (bands at 71 k-points) on 16 vCPUs (AMD EPYC).", "PBEsol+U DFPT Γ-point phonons, permittivity and Born charges with their ground state (46 atoms, 3×3×3 k-mesh, further k-points of its own for the field's response, spin-polarised): 6.8 min on 16 vCPUs (AMD EPYC).", "PBEsol+U single point with Berry-phase polarisation, 5 runs (46 atoms, 3×3×3 k-mesh, spin-polarised): 11 to 35 s each on 16 vCPUs, summing to 1.8 min.", "Together these used 22 vCPU-hours."]}}